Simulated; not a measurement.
{"step": "Ru(dmbd)(CO)3* → Ru(CO)3* + dmbd*", "covered_by": "C2H5*, 7 in the cell, or 4.3 a nm²", "abbreviations": {"dmbd": "2,3-dimethylbutadiene, C6H10"}, "face": "RuAl(100)", "about": "Part of a network of reactions for the thermal atomic layer deposition of RuAl on itself. The slab was cut from the crystal at rev-vdW-DF2's lattice (a = 2.993 Å), and is 8.8 Å thick, with its lowest 57% of atoms held and Al outermost. In rev-vdW-DF2 it had the lowest surface energy of 8 endings of 5 low-index faces that aren't polar, each in its smallest cell, at chemical potentials midway between those of the film's equilibria with its two neighbouring solids. In rev-vdW-DF2's tests of this slab with Cl, CO and an adatom, a finer k-mesh than the energies' moved an energy of adsorption by up to 0.02 eV (0.9%), a wider cell (where the site was the same) by 0.02 eV (0.9%), and more held layers by 0.02 eV (1.2%), where the percentages are of those energies' mean size.", "method": "Plane-wave PAW DFT in our DFT code. rev-vdW-DF2 made the structures and vibrations, from starts that learned potentials proposed, and r²SCAN+rVV10, optB88-vdW and RPBE are single points on those structures. optB88-vdW is close kin to rev-vdW-DF2, so their agreement shows little. RPBE has no dispersion, so it binds large fragments too weakly, to the slab and to each other. A star marks what is adsorbed. Energies are electronic, with no zero-point energy unless they say so. PET-MAD ran with D3 dispersion. The slab is Al72Ru54, with its lowest 72 atoms held, in a cell of 1.61 nm² by 30 Å, with a dipole correction. Its k-mesh is 2×2 shifted for structures and 3×3 for energies, which are extrapolated from a Gaussian smearing of 0.2 eV. Each energy had a search for lower electronic states. rev-vdW-DF2's also tested for a magnet, and the other methods have spin only where it found one. In a bond or a structure the slab's atoms are marked (s) and the layer's (l), and z is from the slab's highest atom under the layer alone. Atoms count as bonded within 1.22 times the sum of their covalent radii plus 0.1 Å, and hollows of different stacking aren't told apart. Wavenumbers are with the slab held still, so by the reduced mass the stretch of a bond to one of its atoms is too low, by up to about half where that atom is much the lighter. The layer is held still too, so the stretch of a heavy atom's bond to one of its light atoms can be several times too low. The layer's copies are spectators, and whatever the equation names is added to them. Every structure has that same count, which stay whole on the slab but are arranged anew, and its energy is taken against the layer alone, as its own search arranged it, which needn't be the lowest way. What is added can squeeze the spectators into the rest of a small cell, which can cost more than on a wide face at this coverage. Only a metal atom that is added, bare or in a complex, may bond to spectators, and not if one of its ligands is their like. Any other bond to one counts as another species, and so as another step. Whether such a layer would form, or last at a process's temperature, isn't tested here. Each reactant and product is at its lowest found, in a cell of its own with the whole layer. But Ru(dmbd)(CO)3* was sought by landing the free molecule, so a lower form may lie behind a barrier. A path may pass through such a form, and the values still count from the given one.", "the_layer_alone_in_rev-vdW-DF2": {"copies_by_their_bonds": {"C to 1 Al": 7}}, "search": "The learned potential PET-MAD began 32 scans, tried tops in 128 further arrangements of the spectators, and refined the lowest. DFT tried 3 of its lowest paths, and a lower one may exist. Moves between sites, of the spectators too, are taken to be faster than the step.", "known_errors": ["Against 15 barriers of small molecules on Ru, Rh, Ir and NiAl, derived from measurements (three are those of functionals that match molecular beams, one of them RPBE), the mean absolute error was 0.41 eV (46% of the mean size) in rev-vdW-DF2, 0.50 (55%) in r²SCAN+rVV10, 0.35 (39%) in optB88-vdW and 0.16 (18%) in RPBE. On average rev-vdW-DF2 put the 7 from the gas 0.56 eV (77%) too low, the 5 splittings on the surface 0.29 eV (31%) too low and the 3 recombinations 0.28 eV (22%) too high. In rev-vdW-DF2, 29 differences between them of over 0.2 eV (0.87 on average) were 58% off, and 86% had the right sign. So rev-vdW-DF2 missed our pass mark (0.2 eV and 25%, with differences under 50% off and 85% right in sign). RPBE met it. Trends between faces are barely tested. No measured case had a halogen, a precursor or a large ligand, or was on Mo or a silicide.", "In all 26 whole reactions that were checked against tabulated enthalpies (of metal halides, carbonyls and RuO₄), all four methods put the way from the gaseous precursor to the film too far uphill, by a mean 1.6 to 1.9 eV a molecule (47% to 57% of the mean size). Their spread doesn't show this error, and how it's shared among the steps is unknown.", "That check is of clean faces. Among spectators only two values were checked, water's binding among O on Ru and CO's barrier to burning among O on Rh (with 0.44 of a layer, against the measured 0.5), and the mean absolute error was 0.18 eV (20% of the mean size) in rev-vdW-DF2, 0.33 (37%) in r²SCAN+rVV10, 0.18 (21%) in optB88-vdW and 0.27 (30%) in RPBE. These are too few for a pass.", "A lower arrangement may exist. A fragment that is no step's reactant has seldom had such a start.", "Of 161 random states and tops on covered faces, a search twice as long from another seed found one lower by over 0.1 eV for 29 (18%), by 1.12 eV at most, and only a higher one for 25. It found one for 1 of the 2 that had none.", "In 14 random cases with no spin in the narrower cells, VASP's r²SCAN+rVV10 gave the saddles' heights over their two ends within 0.008 eV of this program's on average (1.0% of their mean size), and 0.04 eV at worst."], "outcome": "The top is a saddle that was converged on DFT's forces, with a negative curvature along its mode. DFT relaxations from its two sides gave the structures before and after it. Those could stop at 0.05 eV/Å, so either may be a shelf and no true minimum. It's the highest point of a path of several stages, not all of which DFT followed.", "top_above_the_reactants_eV": {"covered": {"rev-vdW-DF2": 1.59, "r²SCAN+rVV10": 1.68, "optB88-vdW": 1.45, "RPBE": 2.78, "range": "1.33 eV, 71% of their mean size (0.23 eV without RPBE)"}, "clean": {"r²SCAN+rVV10": 0.56, "RPBE": 0.41}}, "top_above_the_free_molecule_eV": {"covered": {"rev-vdW-DF2": 1.03, "r²SCAN+rVV10": 1.03, "optB88-vdW": 0.65, "RPBE": 3.18, "range": "2.53 eV, 172% of their mean size (0.38 eV without RPBE)", "signs": "agree"}, "clean": {"r²SCAN+rVV10": -0.82, "optB88-vdW": -1.06, "RPBE": 0.55}}, "rates": {"about": "By transition-state theory, at kT/h over the highest in free energy of the top and the two sides, with no tunnelling, diffusion or count of equivalent paths. Where two fragments meet, a constant is per site, and is to be multiplied by both coverages. The adsorbate's atoms vibrate harmonically on a rigid slab, with imaginary modes and those under 50 cm⁻¹ raised to that, which understates the entropy of what is loosely bound. They leave out the layer's own vibrations and the entropy of its arrangements. The products apart have no energy here, so no rise to them is counted.", "°C": [200, 300, 400], "forward": {"rev-vdW-DF2_zero_point_change_to_the_top_eV": -0.1, "rev-vdW-DF2_prefactor_over_the_top_at_300_°C_per_s": "1.1e+13", "log10_rate_constant_per_s": {"rev-vdW-DF2": [-2.9, -0.1, 1.9], "r²SCAN+rVV10": [-3.9, -0.9, 1.2], "optB88-vdW": [-1.5, 1.1, 3.0], "RPBE": [-15.6, -10.6, -7.0], "range": [14.1, 11.7, 10.0], "range_without_RPBE": [2.4, 2.0, 1.8]}}, "from_the_gas": {"about": "Of an ideal gas that is trapped at every collision, and then either leaves or takes this step, on 15 sites a nm². It assumes a free way to where the path begins, which may be a ready hole in the layer, so the real chance may be orders of magnitude lower.", "collisions_per_site_and_s_at_10_Pa": [4900.0, 4500.0, 4100.0], "log10_chance_per_collision_if_the_way_in_is_free": {"rev-vdW-DF2": [-15.6, -13.6, -12.2], "r²SCAN+rVV10": [-15.7, -13.6, -12.2], "optB88-vdW": [-11.6, -10.3, -9.3], "RPBE": [-38.6, -32.6, -28.3], "range": [27.0, 22.3, 19.0], "range_without_RPBE": [4.1, 3.3, 2.9]}}}, "in_rev-vdW-DF2": {"apart": {"Ru(dmbd)(CO)3*": "no bond to the slab"}, "along_the_path": {"before": {"eV_against_the_top_on_the_structures_mesh": -1.3, "parting_Ru1–C2_Å": 2.24, "bonded": "Ru to 1 Al; O to 1 Al (×2)"}, "top": {"eV_against_the_top_on_the_structures_mesh": 0.0, "parting_Ru1–C2_Å": 3.13, "bonded": "Ru to 1 Al; O to 1 Al (×2)"}, "after": {"eV_against_the_top_on_the_structures_mesh": -0.23, "parting_Ru1–C2_Å": 3.84, "bonded": "Ru to 1 Al; O to 1 Al (×2)"}}, "at_the_top": {"bonds_to_the_slab_Å": {"Ru1–Al(s)": [2.77], "O19–Al(s)": [1.95], "O23–Al(s)": [1.93]}, "own_bonds_Å": {"C2–C5": 1.35, "C5–C6": 1.5, "C5–C10": 1.48, "C10–C11": 1.35, "C10–C14": 1.51, "Ru1–C18": 1.85, "C18–O19": 1.22, "Ru1–C20": 1.94, "C20–O21": 1.15, "Ru1–C22": 1.84, "C22–O23": 1.22}, "bader_charge_e": -1.41, "bader_charges_e": {"Ru1": 0.33, "C2": -0.07, "C5": -0.0, "C6": 0.03, "C10": -0.01, "C11": -0.06, "C14": 0.03, "C18": 0.58, "O19": -1.34, "C20": 0.9, "O21": -1.12, "C22": 0.56, "O23": -1.33}, "work_function_eV": {"the_layer_alone": 4.21, "with_it": 4.43}, "wavenumbers_cm-1": "190i 18 27 30 41 45 54 58 77 81 97 121 158 183 198 208 240 266 277 320 321 350 355 375 387 427 454 458 492 541 561 563 581 687 719 745 819 874 908 955 981 1003 1019 1033 1185 1286 1350 1363 1373 1394 1419 1425 1438 1450 1569 1579 1625 1654 1977 2926 2943 2970 2990 3021 3031 3034 3055 3123 3135", "to_the_nearest_spectators_Å": ["O19–H(l) 2.43", "C2–H(l) 2.52", "C22–H(l) 2.54"], "structure_Å": "Ru1 0.00 0.00 2.76; C2 -2.64 -1.57 3.34; H3 -3.12 -1.00 2.54; H4 -1.83 -2.24 3.07; C5 -3.10 -1.47 4.61; C6 -4.19 -0.49 4.95; H7 -3.82 0.29 5.65; H8 -5.04 -0.99 5.45; H9 -4.57 0.01 4.05; C10 -2.53 -2.29 5.70; C11 -2.01 -3.51 5.47; H12 -1.57 -4.10 6.28; H13 -2.01 -3.96 4.48; C14 -2.57 -1.72 7.10; H15 -2.06 -2.38 7.80; H16 -3.61 -1.58 7.44; H17 -2.09 -0.73 7.14; C18 -1.38 1.10 2.21; O19 -2.26 1.77 1.71; C20 0.14 0.13 4.70; O21 0.21 0.20 5.85; C22 1.14 -1.33 2.18; O23 1.90 -2.15 1.70; Al(s) -0.05 -0.10 0.00; Al(s) -2.23 2.01 -0.22; Al(s) 2.08 -2.24 -0.22; H(l) -4.10 3.36 1.77; H(l) -3.42 -3.76 2.36; H(l) -0.08 -3.53 2.47"}}, "notes": ["Ru(dmbd)(CO)3* is bound differently on the clean face (Ru to 1 Al; C to 1 Al; O to 1 Al (×2)), so the two faces' values are of unlike states.", "On the clean face, the reactants are still whole on both sides of the saddle, so it only changes how they're bound.", "In RPBE the reactant lies above the free molecule at this structure, so barriers and rates from that state mean little there."], "run_times": ["a search for a fragment's layers with the learned potential PET-MAD (252 atoms): 12,454 s on 16 vCPUs (Intel Xeon).", "anneals by molecular dynamics, and relaxations with a learned potential, and not DFT (175 atoms): 81 s on one shared H100.", "relaxations with a learned potential, and not DFT (175 atoms): 2 s on one shared H100.", "rev-vdW-DF2 relaxation of a slab in our DFT code, 4 runs (175 atoms): 168 to 831 s each on 16 vCPUs (AMD EPYC, Intel Xeon).", "rev-vdW-DF2 single point on a slab in our DFT code, with a search for lower electronic states, 4 runs (175 to 198 atoms): 78 to 1,079 s each on 16 vCPUs (AMD EPYC, Intel Xeon).", "a search for a fragment's poses with the learned potential PET-MAD (149 atoms): 1,416 s on 16 vCPUs (AMD EPYC).", "a search for a step's saddles with the learned potential PET-MAD, 2 runs (149 to 198 atoms): 7,654 to 9,131 s each on 16 vCPUs (AMD EPYC, Intel Xeon).", "a search for a fragment's poses among spectators with the learned potential PET-MAD (198 atoms): 1,822 s on 16 vCPUs (Intel Xeon).", "rev-vdW-DF2 search for a saddle and its ends in our DFT code, with the learned potential PET-MAD choosing the steps (198 atoms): 14,455 s on 16 vCPUs (Intel Xeon).", "r²SCAN+rVV10 single point on a slab in our DFT code, with a search for lower electronic states, 2 runs (175 to 198 atoms): 325 to 404 s each on 16 vCPUs (AMD EPYC, Intel Xeon).", "optB88-vdW single point on a slab in our DFT code, with a search for lower electronic states, 2 runs (175 to 198 atoms): 107 to 159 s each on 16 vCPUs (AMD EPYC).", "RPBE single point on a slab in our DFT code, with a search for lower electronic states, 2 runs (175 to 198 atoms): 93 to 96 s each on 16 vCPUs (AMD EPYC).", "rev-vdW-DF2 force constants of an adsorbate by finite differences in our DFT code, 4 runs (198 atoms): 1,165 to 4,702 s each on 16 vCPUs (AMD EPYC, Intel Xeon)."]}